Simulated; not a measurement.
{"formula": "Pd4Au3Ga", "space_group": "I4/mmm", "property": "plasma frequency and Fermi velocity", "method": {"name": "r²SCAN", "program": "The DFT code and BoltzTraP2 26.3.1", "known_error": "In our tests on 28 metals, its plasma frequencies missed the measured ones by 13% in the median and were mostly too high, most of all in the magnets Fe and FeSn, at 1.7 and 2.6 times the measured."}, "notes": ["BoltzTraP2 interpolated the bands from 1066 irreducible k-points. The sums over the Fermi surface are at 300 K, without spin–orbit coupling. The plasma frequency is Drude's, unscreened. All electrons are taken to have one mean free path λ, which isn't calculated. Correlations that make electrons heavier are left out."], "structure": {"cell": {"a": 4.171, "c": 14.504}, "sites": [["Pd", "8g", 0, 0.5, 0.1184], ["Au", "2a", 0, 0, 0], ["Au", "4e", 0, 0, 0.2492], ["Ga", "2b", 0, 0, 0.5]], "relaxed_in": "r²SCAN", "starting_structure": "a calculated one from the Alexandria database"}, "values": {"plasma_frequency_eV": 4.14, "rms_fermi_velocity_1e5_m_per_s": 7.83, "resistivity_times_mean_free_path_1e-16_ohm_m2": 24.2, "lowest_plasma_frequency_eV": 4.05, "highest_plasma_frequency_eV": 4.29, "resistivity_times_mean_free_path_along_best_axis_1e-16_ohm_m2": 23.2, "resistivity_times_mean_free_path_along_worst_axis_1e-16_ohm_m2": 24.7}, "ground_state": {"method": "r²SCAN", "program": "dft", "energy_above_hull_meV_per_atom": 15, "magnetic_order": "none"}, "notes_on_the_results": {"notes": ["The plasma frequency is 4.05 eV in the ab plane and 4.29 along c, with a root mean square of 4.14. On their own k-mesh, these sums have 0.17 states per eV and atom at the Fermi level.", "The resistivity times λ is 24.7 × 10⁻¹⁶ Ω m² in the ab plane and 23.2 along c, with a harmonic mean of 24.2."]}, "run_times": {"this_property": ["r²SCAN single point with band energies, 2 runs (8 atoms, 400 k-points): 16 s (bands at 65 k-points) and 23 s (bands at 161 k-points) on 4 vCPUs (AMD EPYC).", "r²SCAN single point with band energies, 5 runs (8 atoms, 400 k-points): from 14 s (bands at 387 k-points) to 24 s (bands at 1,066 k-points) on 16 vCPUs (AMD EPYC), summing to 85 s.", "BoltzTraP2, band interpolation and Boltzmann transport, 4 runs (8 atoms, 8 bands): from 13 s (65 irreducible k-points) to 24 s (1,066 irreducible k-points) on 4 vCPUs (AMD EPYC), summing to 69 s.", "Together these used 30 vCPU-minutes."]}}